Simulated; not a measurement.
{"material": "amorphous Mg₀.₉La₀.₁O₀.₆₄N₀.₂₇ on Si", "family": "amorphous insulators on silicon, germanium and other cubic channels", "design": {"channel": "Si", "host": "Mg", "guest": "La", "share": 0.1, "nitrogen": 0.3}, "what": "one periodic stack of amorphous Mg₀.₉La₀.₁O₀.₆₄N₀.₂₇ and Si(001), with two interfaces", "formula": "La8Mg71N26O60Si88", "method": "A stack is periodic, with two abrupt interfaces on Si(001), and has no native oxide, interlayer, hydrogen or fixed charge. The insulator has just enough extra anions to take the electrons of the faces' cut bonds. The insulator was melted and quenched between the faces by the learned potential PET-MAD, with every mass set to 25 u, under restraints that keep the channel whole, its back bonds free of anions, the anions apart and the film unpolarised. Then r²SCAN relaxed it for up to about eight steps at one k-point, with the channel's inner planes held, and lined up the two sides by the potentials at their atoms. The insulator's edges are medians over 6 cells of the glass alone, which PET-MAD quenched and r²SCAN relaxed. They are from PBE0 with 1/ε∞ of exact exchange, in one snapshot of PET-MAD's zero-point and 300 K vibrations. The channel's edges are HSE06's at r²SCAN's lattice, with the valence edge raised as spin–orbit coupling raises r²SCAN's. The code is our DFT code, but for the channel's lattice and spin–orbit shift and the glass's ε∞, which are VASP's.", "check_against_measurements": {"summary": "This method failed its check, against internal photoemission from one group on 12 channels and photoemission from seven groups on silicon. Between channels, a change in the insulator's conduction edge over the channel's valence edge was 0.68 eV off (root mean square), where 0.5 was allowed and predicting no change gives 0.70. A change of insulator was 0.69 eV off for electrons, against 0.64, and 0.87 for holes, against 0.92. Without silica, both were about twice as far off as predicting no change. Against internal photoemission, the conduction edges of insulators other than silica lay 0.5 eV too low on silicon, on average, and 0.5 eV too high on germanium. Barriers for holes were 0.7 eV too high on average, and Al₂O₃'s and HfO₂'s on silicon 0.9 to 2.3 eV too high. Nine of the alloy channels weren't compared, SiGe among them. The channel's gap, which the barrier for electrons subtracts, is unchecked, as are the density, the permittivity and the bonds.", "properties": {}}, "caveats": ["The potential feels no long-range field, and it sets where the ions near the interface end up, and so the interface's dipole. Melting eight pairs again in r²SCAN moved their mean barriers by up to 0.7 eV, and the standard errors leave that out.", "A stack has a gap if r²SCAN gives it over 0.3 eV at its one k-point. The others are averaged in, and the mean is unsound if they are the majority.", "By our own rule, a cell is partly crystallised if its cations' strongest Bragg peak is over half a perfect crystal's. Glassy ones have 0.15 to 0.4 of it, and some lie between.", "The hybrid's gaps of these glasses can miss those of real films by about 2 eV either way. Silica's is 9.9 eV against a measured 8.9 (Afanas'ev and Stesmans, 2000)."], "against_photoemission": "This very pair wasn't compared. In the check's MgO on Si, the insulator's conduction edge over the channel's valence edge is 0.80 eV below one group's measured value, and the barrier for holes is 0.31 eV above what follows from that group's gap of the insulator. Nitrogen moves the valence edge, and this design may miss by another amount.", "this_stack": {"electron_barrier_ev": 0.931, "hole_barrier_ev": 1.15, "r2scan_gap_at_one_k_point_ev": 0.079}, "mean_of_all_stacks": {"electron_barrier_ev": 0.457, "hole_barrier_ev": 1.623, "percent_with_a_gap": 80.0}, "partly_crystallised": false, "strongest_bragg_peak_of_the_cations": 0.174, "mean_atom_of_the_channel_faces": {"bonds_to_insulator_anions": 1.875, "bonds_to_insulator_cations": 0.312, "bonds_along_the_face": 0.125, "share_with_under_four_bonds": 0.0}, "largest_force_left_ev_angstrom": 0.039, "quench_ps": 14.1, "structure_from_learned_potential": {"lattice_angstrom": [[10.88, 0.0, 0.0], [0.0, 10.88, 0.0], [0.0, 0.0, 33.707]], "sites_fractional": [["Si", 0.9942, 0.0374, 0.4043], ["Si", 0.2446, 0.218, 0.4086], ["Si", 0.9667, 0.4755, 0.4053], ["Si", 0.2455, 0.8014, 0.4062], ["Si", 0.4829, 0.9618, 0.4042], ["Si", 0.7447, 0.2734, 0.4057], ["Si", 0.5041, 0.5301, 0.3989], ["Si", 0.7125, 0.7119, 0.408], ["Si", 0.1293, 0.373, 0.3683], ["Si", 0.3789, 0.1154, 0.3643], ["Si", 0.1105, 0.8951, 0.3624], ["Si", 0.3567, 0.6434, 0.3637], ["Si", 0.6187, 0.3858, 0.3616], ["Si", 0.8577, 0.1368, 0.3626], ["Si", 0.6235, 0.8602, 0.3638], ["Si", 0.8634, 0.6191, 0.365], ["Si", 0.0001, 0.2524, 0.3244], ["Si", 0.2489, 0.0023, 0.322], ["Si", 0.996, 0.7489, 0.3251], ["Si", 0.2467, 0.5004, 0.3247], ["Si", 0.4982, 0.2488, 0.3238], ["Si", 0.7455, 0.9962, 0.3239], ["Si", 0.4949, 0.7483, 0.3223], ["Si", 0.7497, 0.499, 0.3213], ["Si", 0.125, 0.125, 0.2824], ["Si", 0.375, 0.375, 0.2824], ["Si", 0.125, 0.625, 0.2824], ["Si", 0.375, 0.875, 0.2824], ["Si", 0.625, 0.125, 0.2824], ["Si", 0.875, 0.375, 0.2824], ["Si", 0.625, 0.625, 0.2824], ["Si", 0.875, 0.875, 0.2824], ["Si", 0.0, 0.0, 0.2421], ["Si", 0.25, 0.25, 0.2421], ["Si", 0.0, 0.5, 0.2421], ["Si", 0.25, 0.75, 0.2421], ["Si", 0.5, 0.0, 0.2421], ["Si", 0.75, 0.25, 0.2421], ["Si", 0.5, 0.5, 0.2421], ["Si", 0.75, 0.75, 0.2421], ["Si", 0.125, 0.375, 0.2017], ["Si", 0.375, 0.125, 0.2017], ["Si", 0.125, 0.875, 0.2017], ["Si", 0.375, 0.625, 0.2017], ["Si", 0.625, 0.375, 0.2017], ["Si", 0.875, 0.125, 0.2017], ["Si", 0.625, 0.875, 0.2017], ["Si", 0.875, 0.625, 0.2017], ["Si", 0.0, 0.25, 0.1614], ["Si", 0.25, 0.0, 0.1614], ["Si", 0.0, 0.75, 0.1614], ["Si", 0.25, 0.5, 0.1614], ["Si", 0.5, 0.25, 0.1614], ["Si", 0.75, 0.0, 0.1614], ["Si", 0.5, 0.75, 0.1614], ["Si", 0.75, 0.5, 0.1614], ["Si", 0.125, 0.125, 0.121], ["Si", 0.375, 0.375, 0.121], ["Si", 0.125, 0.625, 0.121], ["Si", 0.375, 0.875, 0.121], ["Si", 0.625, 0.125, 0.121], ["Si", 0.875, 0.375, 0.121], ["Si", 0.625, 0.625, 0.121], ["Si", 0.875, 0.875, 0.121], ["Si", 0.9978, 0.997, 0.0803], ["Si", 0.2522, 0.2484, 0.0833], ["Si", 0.9962, 0.5004, 0.0779], ["Si", 0.251, 0.7484, 0.0799], ["Si", 0.5053, 0.9928, 0.0807], ["Si", 0.7527, 0.2488, 0.0782], ["Si", 0.5057, 0.4954, 0.0795], ["Si", 0.7568, 0.7431, 0.0797], ["Si", 0.1253, 0.3651, 0.042], ["Si", 0.3716, 0.1169, 0.0446], ["Si", 0.1212, 0.8694, 0.0397], ["Si", 0.3818, 0.6269, 0.0404], ["Si", 0.6287, 0.3701, 0.0358], ["Si", 0.8748, 0.1175, 0.037], ["Si", 0.6318, 0.8666, 0.0402], ["Si", 0.8695, 0.6194, 0.0331], ["Si", 0.0445, 0.202, 0.0023], ["Si", 0.2033, 0.0422, 0.0073], ["Si", 0.9898, 0.7632, 0.9935], ["Si", 0.282, 0.4649, 0.0062], ["Si", 0.4874, 0.2357, 0.9999], ["Si", 0.7729, 0.9627, 0.9962], ["Si", 0.5153, 0.7418, 0.9966], ["Si", 0.7087, 0.5258, 0.9885], ["Mg", 0.481, 0.4361, 0.5695], ["N", 0.4709, 0.391, 0.6688], ["Mg", 0.1769, 0.8114, 0.5148], ["Mg", 0.3132, 0.3136, 0.5141], ["Mg", 0.3728, 0.3503, 0.9371], ["Mg", 0.1383, 0.913, 0.6169], ["N", 0.5931, 0.6247, 0.4296], ["Mg", 0.9058, 0.9039, 0.6372], ["La", 0.1649, 0.1162, 0.9022], ["Mg", 0.6981, 0.0759, 0.6824], ["O", 0.7957, 0.7732, 0.4431], ["O", 0.5077, 0.2643, 0.5891], ["N", 0.6546, 0.6765, 0.6888], ["O", 0.4927, 0.445, 0.9053], ["Mg", 0.9978, 0.9954, 0.7066], ["La", 0.6121, 0.2043, 0.5332], ["Mg", 0.3717, 0.8462, 0.5997], ["Mg", 0.8352, 0.5698, 0.7401], ["Mg", 0.5812, 0.1973, 0.7923], ["O", 0.2418, 0.249, 0.6566], ["N", 0.9992, 0.1509, 0.7399], ["Mg", 0.2812, 0.0672, 0.5497], ["Mg", 0.7692, 0.425, 0.8035], ["Mg", 0.6169, 0.5248, 0.488], ["Mg", 0.7693, 0.7935, 0.5001], ["Mg", 0.0177, 0.0443, 0.823], ["Mg", 0.5143, 0.5724, 0.6537], ["Mg", 0.9806, 0.8259, 0.9003], ["Mg", 0.7469, 0.6491, 0.6362], ["O", 0.0218, 0.475, 0.9038], ["Mg", 0.1232, 0.3818, 0.8622], ["Mg", 0.2664, 0.5411, 0.7117], ["O", 0.8295, 0.9567, 0.6874], ["N", 0.3546, 0.992, 0.8831], ["O", 0.41, 0.5685, 0.7469], ["La", 0.4245, 0.1307, 0.6383], ["O", 0.7637, 0.286, 0.5747], ["La", 0.0109, 0.7796, 0.7994], ["O", 0.8885, 0.8718, 0.9833], ["O", 0.3178, 0.0934, 0.7202], ["N", 0.1058, 0.8768, 0.6764], ["O", 0.5284, 0.2503, 0.8445], ["O", 0.0082, 0.3046, 0.6267], ["O", 0.5991, 0.725, 0.5098], ["Mg", 0.9624, 0.2739, 0.7887], ["Mg", 0.4737, 0.6156, 0.9222], ["N", 0.6393, 0.5349, 0.5983], ["Mg", 0.8072, 0.1776, 0.8547], ["Mg", 0.302, 0.4066, 0.6378], ["O", 0.553, 0.014, 0.4437], ["Mg", 0.5628, 0.9182, 0.5307], ["Mg", 0.2455, 0.926, 0.8362], ["Mg", 0.7353, 0.0419, 0.4552], ["O", 0.8651, 0.977, 0.7999], ["Mg", 0.9146, 0.5804, 0.8689], ["O", 0.7504, 0.5033, 0.8545], ["Mg", 0.0665, 0.7041, 0.698], ["Mg", 0.9117, 0.3527, 0.9297], ["O", 0.0775, 0.9333, 0.8663], ["N", 0.1897, 0.7567, 0.577], ["O", 0.6806, 0.5095, 0.7617], ["Mg", 0.7731, 0.8048, 0.711], ["N", 0.9599, 0.7756, 0.5135], ["Mg", 0.4889, 0.0257, 0.7368], ["O", 0.1852, 0.9945, 0.5037], ["O", 0.7338, 0.2338, 0.6568], ["Mg", 0.6404, 0.341, 0.6208], ["Mg", 0.2496, 0.6208, 0.8448], ["O", 0.3854, 0.3543, 0.9965], ["O", 0.7714, 0.4606, 0.9503], ["O", 0.2049, 0.2318, 0.5551], ["Mg", 0.0389, 0.4769, 0.6171], ["O", 0.7712, 0.2427, 0.7999], ["N", 0.8313, 0.7715, 0.8695], ["Mg", 0.5848, 0.6886, 0.5681], ["O", 0.8674, 0.3649, 0.4178], ["O", 0.3142, 0.6819, 0.4972], ["O", 0.2805, 0.4468, 0.8261], ["N", 0.5971, 0.6263, 0.9749], ["N", 0.4989, 0.3794, 0.5105], ["Mg", 0.4636, 0.7385, 0.4675], ["Mg", 0.7344, 0.9014, 0.8289], ["O", 0.7112, 0.9839, 0.9532], ["Mg", 0.499, 0.0738, 0.855], ["Mg", 0.2463, 0.589, 0.5462], ["O", 0.2986, 0.6549, 0.9002], ["O", 0.4237, 0.4413, 0.4282], ["Mg", 0.0993, 0.5086, 0.7781], ["O", 0.1154, 0.1323, 0.4141], ["Mg", 0.9451, 0.5785, 0.5039], ["Mg", 0.1497, 0.5902, 0.9275], ["O", 0.7273, 0.9748, 0.5122], ["O", 0.9801, 0.2328, 0.5033], ["O", 0.0069, 0.5251, 0.4493], ["O", 0.6573, 0.1312, 0.7354], ["Mg", 0.848, 0.3295, 0.4774], ["O", 0.5434, 0.9924, 0.6743], ["Mg", 0.7984, 0.461, 0.5624], ["O", 0.3314, 0.5109, 0.5905], ["N", 0.021, 0.2184, 0.8442], ["Mg", 0.6746, 0.6684, 0.849], ["O", 0.4442, 0.0517, 0.5221], ["N", 0.9766, 0.0383, 0.6007], ["N", 0.1517, 0.5372, 0.6621], ["N", 0.3689, 0.8752, 0.4291], ["O", 0.2216, 0.3806, 0.7395], ["Mg", 0.6684, 0.4073, 0.8984], ["N", 0.4998, 0.1752, 0.9544], ["O", 0.1961, 0.451, 0.51], ["N", 0.4252, 0.8406, 0.7348], ["N", 0.9367, 0.0039, 0.4493], ["Mg", 0.357, 0.0309, 0.4714], ["La", 0.231, 0.5349, 0.4514], ["N", 0.9389, 0.4287, 0.7559], ["Mg", 0.9762, 0.8164, 0.4527], ["O", 0.4032, 0.7211, 0.6442], ["O", 0.0427, 0.7282, 0.9495], ["Mg", 0.5714, 0.652, 0.7504], ["O", 0.1613, 0.6525, 0.7455], ["Mg", 0.3925, 0.8015, 0.8802], ["Mg", 0.2715, 0.9155, 0.7056], ["Mg", 0.3436, 0.2744, 0.7107], ["O", 0.2632, 0.3001, 0.8942], ["O", 0.6417, 0.763, 0.7977], ["N", 0.286, 0.0155, 0.6061], ["Mg", 0.6626, 0.1337, 0.9248], ["Mg", 0.1778, 0.1095, 0.7572], ["O", 0.1472, 0.9687, 0.7893], ["Mg", 0.997, 0.7058, 0.5721], ["La", 0.6299, 0.3521, 0.7159], ["Mg", 0.6904, 0.8584, 0.9072], ["Mg", 0.1068, 0.1375, 0.4738], ["O", 0.8827, 0.741, 0.6164], ["N", 0.3331, 0.7706, 0.8215], ["Mg", 0.4022, 0.3608, 0.861], ["Mg", 0.511, 0.8138, 0.6817], ["N", 0.6918, 0.2352, 0.4519], ["O", 0.2391, 0.0202, 0.9614], ["O", 0.5225, 0.026, 0.7976], ["Mg", 0.8678, 0.202, 0.6152], ["Mg", 0.483, 0.8536, 0.7955], ["Mg", 0.8157, 0.1022, 0.7619], ["Mg", 0.0694, 0.3493, 0.5399], ["N", 0.0599, 0.6019, 0.8293], ["Mg", 0.2478, 0.651, 0.6255], ["O", 0.6774, 0.0234, 0.8725], ["Mg", 0.3173, 0.7176, 0.765], ["Mg", 0.1377, 0.1758, 0.6117], ["O", 0.022, 0.2285, 0.9554], ["O", 0.1468, 0.7489, 0.4395], ["O", 0.4519, 0.8283, 0.9634], ["O", 0.9144, 0.7265, 0.7333], ["Mg", 0.492, 0.2946, 0.4537], ["La", 0.0411, 0.3297, 0.6995], ["Mg", 0.3669, 0.4216, 0.7768], ["N", 0.3001, 0.218, 0.4565], ["N", 0.9844, 0.5137, 0.5614], ["Mg", 0.4092, 0.9978, 0.943], ["O", 0.7858, 0.4834, 0.5029], ["O", 0.5615, 0.7406, 0.8882], ["O", 0.4705, 0.2914, 0.7554], ["La", 0.9427, 0.0104, 0.5325], ["O", 0.7731, 0.2593, 0.9041], ["O", 0.5373, 0.8498, 0.5811], ["O", 0.2496, 0.4907, 0.9609]]}, "structure_after_r2scan": {"lattice_angstrom": [[10.88, 0.0, 0.0], [0.0, 10.88, 0.0], [0.0, 0.0, 33.707]], "sites_fractional": [["Si", 0.0018, 0.0409, 0.4043], ["Si", 0.2514, 0.2213, 0.4086], ["Si", 0.9743, 0.4775, 0.4052], ["Si", 0.2528, 0.8045, 0.4056], ["Si", 0.4918, 0.9631, 0.4045], ["Si", 0.7507, 0.277, 0.4059], ["Si", 0.5107, 0.535, 0.3989], ["Si", 0.7224, 0.7154, 0.4075], ["Si", 0.1347, 0.3747, 0.3683], ["Si", 0.3851, 0.1177, 0.3649], ["Si", 0.1153, 0.8975, 0.3623], ["Si", 0.3612, 0.6467, 0.3639], ["Si", 0.6219, 0.3882, 0.3617], ["Si", 0.8618, 0.1383, 0.3627], ["Si", 0.6297, 0.862, 0.3635], ["Si", 0.8698, 0.6201, 0.3649], ["Si", 0.0026, 0.2547, 0.3243], ["Si", 0.2531, 0.0052, 0.3221], ["Si", 0.9994, 0.7512, 0.325], ["Si", 0.2499, 0.5032, 0.3246], ["Si", 0.5011, 0.2509, 0.3237], ["Si", 0.7486, 0.9986, 0.3237], ["Si", 0.4987, 0.751, 0.322], ["Si", 0.7528, 0.5011, 0.3213], ["Si", 0.125, 0.125, 0.2824], ["Si", 0.375, 0.375, 0.2824], ["Si", 0.125, 0.625, 0.2824], ["Si", 0.375, 0.875, 0.2824], ["Si", 0.625, 0.125, 0.2824], ["Si", 0.875, 0.375, 0.2824], ["Si", 0.625, 0.625, 0.2824], ["Si", 0.875, 0.875, 0.2824], ["Si", 0.0, 0.0, 0.2421], ["Si", 0.25, 0.25, 0.2421], ["Si", 0.0, 0.5, 0.2421], ["Si", 0.25, 0.75, 0.2421], ["Si", 0.5, 0.0, 0.2421], ["Si", 0.75, 0.25, 0.2421], ["Si", 0.5, 0.5, 0.2421], ["Si", 0.75, 0.75, 0.2421], ["Si", 0.125, 0.375, 0.2017], ["Si", 0.375, 0.125, 0.2017], ["Si", 0.125, 0.875, 0.2017], ["Si", 0.375, 0.625, 0.2017], ["Si", 0.625, 0.375, 0.2017], ["Si", 0.875, 0.125, 0.2017], ["Si", 0.625, 0.875, 0.2017], ["Si", 0.875, 0.625, 0.2017], ["Si", 0.0, 0.25, 0.1614], ["Si", 0.25, 0.0, 0.1614], ["Si", 0.0, 0.75, 0.1614], ["Si", 0.25, 0.5, 0.1614], ["Si", 0.5, 0.25, 0.1614], ["Si", 0.75, 0.0, 0.1614], ["Si", 0.5, 0.75, 0.1614], ["Si", 0.75, 0.5, 0.1614], ["Si", 0.125, 0.125, 0.121], ["Si", 0.375, 0.375, 0.121], ["Si", 0.125, 0.625, 0.121], ["Si", 0.375, 0.875, 0.121], ["Si", 0.625, 0.125, 0.121], ["Si", 0.875, 0.375, 0.121], ["Si", 0.625, 0.625, 0.121], ["Si", 0.875, 0.875, 0.121], ["Si", 0.9974, 0.9957, 0.0799], ["Si", 0.2527, 0.2492, 0.0829], ["Si", 0.9977, 0.499, 0.0783], ["Si", 0.2507, 0.7492, 0.0799], ["Si", 0.5044, 0.9944, 0.0809], ["Si", 0.7534, 0.2482, 0.0784], ["Si", 0.504, 0.4984, 0.0799], ["Si", 0.7555, 0.7441, 0.0797], ["Si", 0.1248, 0.3652, 0.0414], ["Si", 0.3737, 0.1189, 0.0442], ["Si", 0.1236, 0.8708, 0.039], ["Si", 0.3804, 0.6275, 0.0402], ["Si", 0.6274, 0.3724, 0.0381], ["Si", 0.8749, 0.1182, 0.0367], ["Si", 0.6302, 0.8693, 0.0406], ["Si", 0.872, 0.6202, 0.0347], ["Si", 0.0445, 0.2021, 0.0017], ["Si", 0.2045, 0.045, 0.0066], ["Si", 0.9911, 0.7641, 0.9934], ["Si", 0.2821, 0.4648, 0.0062], ["Si", 0.4901, 0.239, 0.9993], ["Si", 0.7723, 0.9635, 0.9965], ["Si", 0.5155, 0.7445, 0.9965], ["Si", 0.7107, 0.5267, 0.9911], ["Mg", 0.4961, 0.4383, 0.5697], ["N", 0.4855, 0.3964, 0.6683], ["Mg", 0.189, 0.8162, 0.5153], ["Mg", 0.3243, 0.3192, 0.5141], ["Mg", 0.3711, 0.3576, 0.9363], ["Mg", 0.1559, 0.9163, 0.6181], ["N", 0.6031, 0.6282, 0.4285], ["Mg", 0.9384, 0.9131, 0.6456], ["La", 0.1679, 0.1172, 0.8996], ["Mg", 0.7154, 0.0795, 0.6821], ["O", 0.8055, 0.7762, 0.4428], ["O", 0.5253, 0.2675, 0.5889], ["N", 0.672, 0.6852, 0.6889], ["O", 0.4932, 0.4437, 0.903], ["Mg", 0.0154, 0.9782, 0.721], ["La", 0.6274, 0.2103, 0.532], ["Mg", 0.389, 0.8524, 0.5993], ["Mg", 0.8516, 0.5735, 0.7365], ["Mg", 0.5976, 0.2032, 0.7925], ["O", 0.2564, 0.2563, 0.6567], ["N", 0.0184, 0.1557, 0.743], ["Mg", 0.295, 0.0732, 0.55], ["Mg", 0.7912, 0.4311, 0.7996], ["Mg", 0.6296, 0.5301, 0.4874], ["Mg", 0.7812, 0.798, 0.4998], ["Mg", 0.0305, 0.0427, 0.8159], ["Mg", 0.5339, 0.5782, 0.6531], ["Mg", 0.9935, 0.8245, 0.8967], ["Mg", 0.7646, 0.6649, 0.6361], ["O", 0.0212, 0.4761, 0.9052], ["Mg", 0.1203, 0.3885, 0.8627], ["Mg", 0.2799, 0.5441, 0.7114], ["O", 0.8481, 0.9661, 0.6944], ["N", 0.3642, 0.9977, 0.8817], ["O", 0.4249, 0.5743, 0.7456], ["La", 0.4389, 0.1353, 0.6386], ["O", 0.7805, 0.2886, 0.5741], ["La", 0.0333, 0.7671, 0.799], ["O", 0.8857, 0.869, 0.9859], ["O", 0.3377, 0.1027, 0.7192], ["N", 0.1182, 0.8852, 0.6787], ["O", 0.5471, 0.2589, 0.8467], ["O", 0.0222, 0.3106, 0.6276], ["O", 0.6117, 0.7271, 0.5087], ["Mg", 0.9762, 0.2762, 0.7885], ["Mg", 0.4848, 0.6135, 0.9208], ["N", 0.6571, 0.5412, 0.5985], ["Mg", 0.8302, 0.1819, 0.855], ["Mg", 0.3161, 0.4132, 0.6375], ["O", 0.5677, 0.0068, 0.444], ["Mg", 0.5742, 0.9237, 0.5288], ["Mg", 0.2606, 0.9295, 0.8327], ["Mg", 0.7487, 0.0444, 0.455], ["O", 0.8831, 0.9658, 0.7911], ["Mg", 0.9176, 0.5791, 0.8691], ["O", 0.7545, 0.5023, 0.8511], ["Mg", 0.0839, 0.7067, 0.6973], ["Mg", 0.909, 0.3573, 0.9312], ["O", 0.0884, 0.9303, 0.8605], ["N", 0.2051, 0.7621, 0.5772], ["O", 0.6971, 0.5153, 0.7593], ["Mg", 0.7838, 0.8146, 0.7165], ["N", 0.9714, 0.7788, 0.5141], ["Mg", 0.5047, 0.0324, 0.7365], ["O", 0.1971, 0.9991, 0.5043], ["O", 0.7514, 0.2377, 0.6567], ["Mg", 0.658, 0.3441, 0.6203], ["Mg", 0.2656, 0.6193, 0.845], ["O", 0.3878, 0.3564, 0.9963], ["O", 0.7852, 0.4586, 0.9574], ["O", 0.2184, 0.2377, 0.5558], ["Mg", 0.0519, 0.4828, 0.618], ["O", 0.7863, 0.2449, 0.7998], ["N", 0.8413, 0.7702, 0.8681], ["Mg", 0.5956, 0.6909, 0.567], ["O", 0.8745, 0.367, 0.4175], ["O", 0.3263, 0.6885, 0.4968], ["O", 0.2934, 0.4479, 0.8236], ["N", 0.5976, 0.6252, 0.9772], ["N", 0.5108, 0.3858, 0.5105], ["Mg", 0.4753, 0.7426, 0.4663], ["Mg", 0.7593, 0.8997, 0.8266], ["O", 0.7163, 0.9843, 0.9525], ["Mg", 0.5147, 0.0754, 0.8545], ["Mg", 0.2631, 0.5955, 0.5459], ["O", 0.3075, 0.6563, 0.9008], ["O", 0.4314, 0.448, 0.429], ["Mg", 0.1212, 0.5025, 0.7788], ["O", 0.1222, 0.136, 0.4143], ["Mg", 0.9566, 0.5829, 0.5047], ["Mg", 0.1531, 0.5933, 0.927], ["O", 0.7401, 0.9795, 0.5124], ["O", 0.992, 0.2381, 0.5039], ["O", 0.0146, 0.5256, 0.4495], ["O", 0.6684, 0.1378, 0.7347], ["Mg", 0.8612, 0.334, 0.4773], ["O", 0.5618, 0.9961, 0.6725], ["Mg", 0.8127, 0.4653, 0.5628], ["O", 0.348, 0.516, 0.5899], ["N", 0.0294, 0.2135, 0.8436], ["Mg", 0.6832, 0.6709, 0.8475], ["O", 0.4559, 0.0581, 0.5211], ["N", 0.9938, 0.0434, 0.6022], ["N", 0.1685, 0.5444, 0.6617], ["N", 0.3755, 0.8789, 0.4284], ["O", 0.2383, 0.3826, 0.7395], ["Mg", 0.6515, 0.3811, 0.8826], ["N", 0.5063, 0.1782, 0.9542], ["O", 0.2078, 0.4571, 0.5105], ["N", 0.4404, 0.8475, 0.7346], ["N", 0.9467, 0.0078, 0.4497], ["Mg", 0.364, 0.0349, 0.4712], ["La", 0.2391, 0.5399, 0.4516], ["N", 0.9538, 0.434, 0.7565], ["Mg", 0.9859, 0.8209, 0.453], ["O", 0.4223, 0.7252, 0.6428], ["O", 0.0453, 0.7339, 0.949], ["Mg", 0.5862, 0.6569, 0.7485], ["O", 0.1755, 0.6529, 0.7464], ["Mg", 0.4011, 0.8046, 0.8804], ["Mg", 0.2837, 0.9256, 0.7082], ["Mg", 0.3623, 0.2827, 0.7096], ["O", 0.263, 0.3028, 0.8932], ["O", 0.6566, 0.7685, 0.7959], ["N", 0.302, 0.02, 0.6064], ["Mg", 0.6713, 0.1358, 0.9248], ["Mg", 0.2019, 0.1258, 0.757], ["O", 0.1665, 0.9694, 0.7822], ["Mg", 0.0117, 0.7111, 0.5735], ["La", 0.6433, 0.3572, 0.7152], ["Mg", 0.7026, 0.8611, 0.9051], ["Mg", 0.1136, 0.1384, 0.474], ["O", 0.9071, 0.7534, 0.62], ["N", 0.347, 0.7712, 0.8212], ["Mg", 0.4012, 0.3562, 0.8596], ["Mg", 0.5249, 0.8197, 0.6813], ["N", 0.7005, 0.2383, 0.4524], ["O", 0.2416, 0.0265, 0.9605], ["O", 0.5302, 0.035, 0.7973], ["Mg", 0.8841, 0.2058, 0.6153], ["Mg", 0.4979, 0.8593, 0.7949], ["Mg", 0.8281, 0.1067, 0.7591], ["Mg", 0.0818, 0.355, 0.5405], ["N", 0.0737, 0.5911, 0.8316], ["Mg", 0.2662, 0.6558, 0.6248], ["O", 0.6945, 0.0239, 0.8704], ["Mg", 0.333, 0.7221, 0.7641], ["Mg", 0.1528, 0.1793, 0.6124], ["O", 0.0211, 0.2266, 0.9546], ["O", 0.1551, 0.7519, 0.4391], ["O", 0.4558, 0.8335, 0.9636], ["O", 0.9314, 0.7308, 0.7327], ["Mg", 0.5006, 0.3013, 0.4537], ["La", 0.0573, 0.3257, 0.6995], ["Mg", 0.3854, 0.4292, 0.7757], ["N", 0.3087, 0.2215, 0.4564], ["N", 0.997, 0.5193, 0.5624], ["Mg", 0.413, 0.0029, 0.9425], ["O", 0.7975, 0.4863, 0.5032], ["O", 0.5716, 0.7415, 0.8882], ["O", 0.4864, 0.2977, 0.7562], ["La", 0.9552, 0.0139, 0.5355], ["O", 0.7764, 0.2634, 0.9027], ["O", 0.5518, 0.8533, 0.579], ["O", 0.2482, 0.4905, 0.9609]]}, "definitions": "The barrier for holes is the channel's valence edge less the insulator's, and that for electrons is the insulator's conduction edge less the channel's. By our own rule, the glass's valence edge passes over one filled level for every 20 anions, which in oxides usually puts it 0.2 to 0.7 eV under the highest, and with nitrogen can put it further. Its conduction edge passes over up to as many empty levels that are spread over fewer than ten atoms.", "run_times": ["r²SCAN and HSE06 on the channel's crystal in our DFT code (8 atoms): 26 s on 16 vCPUs (Intel Xeon).", "melt, quench and vibrations of the glass with PET-MAD, 6 runs (132 atoms): 1,288 to 1,425 s each on 4 vCPUs (Intel Xeon).", "r²SCAN relaxation of the glass in our DFT code, 6 runs (132 atoms): 103 to 543 s each on 16 vCPUs (AMD EPYC).", "levels of the glass in our DFT code, once with HSE06 and twice with dielectric-dependent PBE0, 6 runs (132 atoms): 415 to 891 s each on 16 vCPUs (AMD EPYC, Intel Xeon).", "melt and quench of the insulator on the channel with PET-MAD, 10 runs (253 atoms): 790 to 1,354 s each on 16 vCPUs (AMD EPYC, Intel Xeon).", "r²SCAN relaxation of the stack in our DFT code, 10 runs (253 atoms): 148 to 351 s each on 16 vCPUs (AMD EPYC)."]}